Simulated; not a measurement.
{"formula": "InGaUBr6", "space_group": "P-31c", "property": "magnetic ground state among collinear orders", "method": {"name": "r²SCAN+U (U = 1 eV on uranium)", "program": "dft", "known_error": "On oxides and halides of Ce and uranium we have tested it on only two measured magnets, which are too few to give its error."}, "notes": ["The moments are spins alone, and a site's is that within a sphere whose radius is about 0.4 of its atom's shortest bond.", "The values with spin–orbit coupling rest on a further run, with no atom moved and the spins started along c. All the others leave it out. A small change in an actinide's spin doesn't show that the coupling matters little.", "The moments on uranium are the spins alone, without the orbital moment, which opposes the spin and is usually as large or larger. The real moments on uranium, and their order, may be quite different, or they may vanish.", "In our tests on UO₂, CeO₂ and CeF₃, the gap in r²SCAN+U was about 1 to 3 eV too narrow (against the measured gaps in Chen and Kaltsoyannis, J. Phys. Chem. C 126, 11426, 2022; Lukens et al., Chemical Science, 2023; and Itoh et al., Journal of Luminescence, 2009).", "With spin–orbit coupling a gap in r²SCAN+U is usually too narrow, so it needn't be nearer the real one than the gap without."], "caution": "Some of these results are doubtful; see the notes after them.", "values": {"magnetic_order": "ferromagnetic", "kind_of_order_is_decided_in_this_method": false, "net_moment_μB_per_formula_unit": 2.0, "magnetisation_T": 0.068, "site_moments_μB": {"U": 1.98}, "with_spin_orbit": {"sizes_of_spin_moments_μB": {"U": 1.86}, "net_spin_moment_μB_per_formula_unit": 1.9}, "without_it_on_the_same_k_points": {"sizes_of_spin_moments_μB": {"U": 1.98}, "net_spin_moment_μB_per_formula_unit": 2.0}, "list_of_orders": [{"order": "spins opposed in 2/3 of the U–U pairs at 7.70 Å and 2/3 at 8.06 Å", "energy_meV_per_magnetic_atom": -0.1}, {"order": "spins opposed in none of the U–U pairs at 7.70 Å and all at 8.06 Å", "energy_meV_per_magnetic_atom": -0.1}, {"order": "spins opposed in none of the U–U pairs at 7.70 Å and half at 8.06 Å", "energy_meV_per_magnetic_atom": 0.0}, {"order": "spins opposed in 2/3 of the U–U pairs at 7.70 Å and half at 8.06 Å", "energy_meV_per_magnetic_atom": 0.0}, {"order": "parallel spins", "energy_meV_per_magnetic_atom": 0}]}, "structure": {"cell": {"a": 7.699, "c": 13.448}, "sites": [["In", "2b", 0, 0, 0], ["Ga", "2c", "1/3", "2/3", 0.25], ["U", "2d", "2/3", "1/3", 0.25], ["Br", "12i", 0.0294, 0.3773, 0.63]], "relaxed_in": "r²SCAN+U (U = 1 eV on uranium)", "starting_structure": "a calculated one from the Alexandria database"}, "ground_state": {"method": "r²SCAN+U", "program": "dft", "energy_above_hull_meV_per_atom": 105}, "notes_on_the_results": {"notes": ["By their coarse meshes of k-points, the list's energies can be several meV off.", "The magnetic order is undecided, since the lowest states are too close to rank with confidence. One of them has opposed spins and no net moment, and the values are for another. The spins lie 7.7 Å or more apart and hardly couple, so they would be paramagnetic at all but the lowest temperatures.", "No state is clearly lower than this one, of those found from seven collinear starts. The list's distances and energies, per U, are from rougher runs with fewer k-points, on the structure relaxed from parallel spins. With the two compared states relaxed and with the full k-points, the lowest of them lies 0.1 meV per U below this state, which is too little to count. The gap depends on the order: in r²SCAN+U and on the same k-points, another state, with opposed spins and no net moment, has a gap that is 0.16 eV wider. The list leaves out further states, from 0.0 up.", "The electrons with a U may settle in several states, and this is the lowest that a search found in this cell."]}}